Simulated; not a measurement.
{"formula": "TiWIr6", "space_group": "P-6m2", "property": "electric field gradients and quadrupole couplings", "method": {"name": "r²SCAN", "program": "dft", "known_error": "These runs use's own PAW data, which differ from the ground state's."}, "notes": ["The gradients are for atoms at rest. Vzz is the tensor's principal value of largest size. A coupling is the size of eQVzz/h, for the isotope's tabulated quadrupole moment Q (Stone, IAEA, INDC(NDS)-0833, 2021). A site's number counts its element's sites in the structure's order.", "Spin–orbit coupling is left out, which can move the gradients at and beside W and Ir. In our tests it moved some heavy elements' by next to nothing, and Bi's in Bi₂Se₃ by over half.", "We haven't compared a gradient at W with measurement, so the known error doesn't cover it."], "caution": "Some of these results are doubtful; see the notes after them.", "values": {"sites": {"Ti": {"Vzz_1e21_V_per_m2": -1.45, "asymmetry": 0.0, "isotope": "49Ti", "quadrupole_coupling_size_MHz": 8.64, "highest_NQR_line_MHz": 1.85}, "W": {"Vzz_1e21_V_per_m2": -6.61, "asymmetry": 0.0}, "Ir1": {"Vzz_1e21_V_per_m2": -10.4, "asymmetry": 0.23, "Vzz_axis": "along c", "isotope": "191Ir", "quadrupole_coupling_size_MHz": 205, "highest_NQR_line_MHz": 103}, "Ir2": {"Vzz_1e21_V_per_m2": -9.21, "asymmetry": 0.84, "Vzz_axis": "along c", "isotope": "191Ir", "quadrupole_coupling_size_MHz": 182, "highest_NQR_line_MHz": 101}}}, "structure": {"cell": {"a": 5.488, "c": 4.402}, "sites": [["Ti", "1a", 0, 0, 0], ["W", "1d", "1/3", "2/3", 0.5], ["Ir", "3j", 0.5005, 0.4995, 0], ["Ir", "3k", 0.8314, 0.1686, 0.5]], "relaxed_in": "r²SCAN", "starting_structure": "a calculated one from the Open Quantum Materials Database"}, "ground_state": {"method": "r²SCAN", "program": "dft", "energy_above_hull_meV_per_atom": 0, "magnetic_order": "none"}, "notes_on_the_results": {"notes": ["By Löwdin's projections in the DFT code, Ir1's d orbitals hold 7.88 electrons, and dxy + dx²−y² − (dxz + dyz)/2 − dz² is +0.06, with z along the axis of Vzz; Ir2's d orbitals hold 7.88 electrons, and dxy + dx²−y² − (dxz + dyz)/2 − dz² is −0.06, with z along the axis of Vzz. These counts move charge from anions to cations, so they compare only between sites with like neighbours, and to about 0.03 electron. A positive imbalance makes Vzz more positive, but uneven p orbitals, which aren't counted, often outweigh it.", "The gradient at Ir1 and Ir2 is less sure than the known error says.", "At Ti and W, a coarser mesh of k-points may change the gradient by up to a quarter, or by 0.04 × 10²¹ V/m² where it is small.", "Where the asymmetry is near 1, Vzz's sign and axis say little."]}, "run_times": {"this_property": ["r²SCAN single point with electric field gradients (8 atoms, 4,275 k-points): 1.9 min on 4 vCPUs (Intel Xeon).", "r²SCAN single point with electric field gradients on a coarser k-mesh as a check (8 atoms, 2,160 k-points): 66 s on 4 vCPUs (Intel Xeon).", "r²SCAN single point (8 atoms, 891 k-points): 28 s on 4 vCPUs (AMD EPYC).", "Together these used 14 vCPU-minutes."]}}